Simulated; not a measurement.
{"series": "the reactions of one N vacancy (at N122, a vacancy of N) in a stack of Al₂SiO₅ on GaN(0001), by the reagent", "what_changes": "the reagent", "about": "These values are gathered from the members' own records, and the series may have further members that aren't given here. A pair of members is compared in the methods that have both. The methods disagree on it if two put it in opposite orders, each by more than any stated margin, and it's otherwise too close to tell if one is within that margin. Signs are counted likewise. A percentage is null where the mean size is within the margin. Agreement between methods doesn't show that they're right.", "quantities": [{"quantity": "the barrier from the start, in eV", "methods_and_checks": ["Plane-wave PAW DFT, with waves that fade out about a cutoff of 510 eV and end at 561, the one k-point (¼, ¼, ¼) and 0.01 eV of Gaussian smearing. A learned potential proposed each route, and r²SCAN and HSE06 each relaxed its ends and its elastic band, unless a member's note says otherwise. The other hybrids are single points on HSE06's path, and the other functionals on r²SCAN's. Each member has its own lowest route, so the partner atoms can differ, as well as what the series changes. A route has a start and an end. Each is this route's own local minimum, with the reactants or the products side by side, and their lowest form can lie well under it. Against 10 measured activation energies of H₂'s reaction with dangling bonds and of the H's loss, with zero-point terms, HSE06 was 0.35 eV off on average (16% of their size). That missed our marks, but beat predicting no change between like cases. The others' mean misses were: HISS 0.36 eV (17%), r²SCAN 0.39 eV (18%). At the Si and Ge of a channel, its barriers counted from H₂ in the gas were on average 0.33 eV too low (21%), and its energies to free an H atom 0.48 eV too high (18%). Some of the measured barriers count from H₂ dissolved in the oxide, which could move that first error by 0.1 eV (6%) either way. Those are all in Si, SiGe, SiC or SiO₂, and no other material's, passivant's or step's energy was checked."], "members": [{"member": "H that leaves", "note": "The step is H in the N vacancy → the vacancy + H on a nearby anion, in a cell of charge +2. The two paths differ in whether Al206–O249 and Al246–O260 change, so some of the functionals' spread may come from that.", "HSE06": 2.16, "HISS": 2.44, "r²SCAN": 2.09}, {"member": "H₂", "note": "The step is the N vacancy + H₂ → 2 H on its cations, in a cell of charge +1. The two paths differ in whether Ga107–Ga137 changes, so some of the functionals' spread may come from that.", "HSE06": 0.34, "HISS": 0.38, "r²SCAN": 0.26}], "agreement": {"margin": 0.05, "all methods": {"on_each_member's_sign": {"agree": 2, "disagree": 0}, "on_each_pair's_order": {"agree": 1, "disagree": 0}}, "HISS against HSE06": {"on_each_member's_sign": {"agree": 2, "disagree": 0}, "on_each_pair's_order": {"agree": 1, "disagree": 0}, "mean_difference": 0.16, "mean_absolute_difference_as_percent_of_the_mean_size": 12.8, "mean_absolute_difference_in_changes_between_members_as_percent_of_their_mean_size": 13.2}, "r²SCAN against HSE06": {"on_each_member's_sign": {"agree": 2, "disagree": 0}, "on_each_pair's_order": {"agree": 1, "disagree": 0}, "mean_difference": -0.075, "mean_absolute_difference_as_percent_of_the_mean_size": 6.0, "mean_absolute_difference_in_changes_between_members_as_percent_of_their_mean_size": 0.5}}}, {"quantity": "the reverse barrier, in eV", "methods_and_checks": ["Plane-wave PAW DFT, with waves that fade out about a cutoff of 510 eV and end at 561, the one k-point (¼, ¼, ¼) and 0.01 eV of Gaussian smearing. A learned potential proposed each route, and r²SCAN and HSE06 each relaxed its ends and its elastic band, unless a member's note says otherwise. The other hybrids are single points on HSE06's path, and the other functionals on r²SCAN's. Each member has its own lowest route, so the partner atoms can differ, as well as what the series changes. A route has a start and an end. Each is this route's own local minimum, with the reactants or the products side by side, and their lowest form can lie well under it. Against 10 measured activation energies of H₂'s reaction with dangling bonds and of the H's loss, with zero-point terms, HSE06 was 0.35 eV off on average (16% of their size). That missed our marks, but beat predicting no change between like cases. The others' mean misses were: HISS 0.36 eV (17%), r²SCAN 0.39 eV (18%). At the Si and Ge of a channel, its barriers counted from H₂ in the gas were on average 0.33 eV too low (21%), and its energies to free an H atom 0.48 eV too high (18%). Some of the measured barriers count from H₂ dissolved in the oxide, which could move that first error by 0.1 eV (6%) either way. Those are all in Si, SiGe, SiC or SiO₂, and no other material's, passivant's or step's energy was checked."], "members": [{"member": "H that leaves", "note": "The step is H in the N vacancy → the vacancy + H on a nearby anion, in a cell of charge +2. The two paths differ in whether Al206–O249 and Al246–O260 change, so some of the functionals' spread may come from that.", "HSE06": 1.36, "HISS": 1.48, "r²SCAN": 1.28}, {"member": "H₂", "note": "The step is the N vacancy + H₂ → 2 H on its cations, in a cell of charge +1. The two paths differ in whether Ga107–Ga137 changes, so some of the functionals' spread may come from that.", "HSE06": 1.66, "HISS": 1.87, "r²SCAN": 1.6}], "agreement": {"margin": 0.05, "all methods": {"on_each_member's_sign": {"agree": 2, "disagree": 0}, "on_each_pair's_order": {"agree": 1, "disagree": 0}}, "HISS against HSE06": {"on_each_member's_sign": {"agree": 2, "disagree": 0}, "on_each_pair's_order": {"agree": 1, "disagree": 0}, "mean_difference": 0.165, "mean_absolute_difference_as_percent_of_the_mean_size": 10.9, "mean_absolute_difference_in_changes_between_members_as_percent_of_their_mean_size": 30.0}, "r²SCAN against HSE06": {"on_each_member's_sign": {"agree": 2, "disagree": 0}, "on_each_pair's_order": {"agree": 1, "disagree": 0}, "mean_difference": -0.07, "mean_absolute_difference_as_percent_of_the_mean_size": 4.6, "mean_absolute_difference_in_changes_between_members_as_percent_of_their_mean_size": 6.7}}}, {"quantity": "the reaction energy, in eV", "methods_and_checks": ["Plane-wave PAW DFT, with waves that fade out about a cutoff of 510 eV and end at 561, the one k-point (¼, ¼, ¼) and 0.01 eV of Gaussian smearing. A learned potential proposed each route, and r²SCAN and HSE06 each relaxed its ends and its elastic band, unless a member's note says otherwise. The other hybrids are single points on HSE06's path, and the other functionals on r²SCAN's. Each member has its own lowest route, so the partner atoms can differ, as well as what the series changes. A route has a start and an end. Each is this route's own local minimum, with the reactants or the products side by side, and their lowest form can lie well under it. Against 10 measured activation energies of H₂'s reaction with dangling bonds and of the H's loss, with zero-point terms, HSE06 was 0.35 eV off on average (16% of their size). That missed our marks, but beat predicting no change between like cases. The others' mean misses were: HISS 0.36 eV (17%), r²SCAN 0.39 eV (18%). At the Si and Ge of a channel, its barriers counted from H₂ in the gas were on average 0.33 eV too low (21%), and its energies to free an H atom 0.48 eV too high (18%). Some of the measured barriers count from H₂ dissolved in the oxide, which could move that first error by 0.1 eV (6%) either way. Those are all in Si, SiGe, SiC or SiO₂, and no other material's, passivant's or step's energy was checked."], "members": [{"member": "H that leaves", "note": "The step is H in the N vacancy → the vacancy + H on a nearby anion, in a cell of charge +2. The two paths differ in whether Al206–O249 and Al246–O260 change, so some of the functionals' spread may come from that.", "HSE06": 0.8, "HISS": 0.96, "r²SCAN": 0.81}, {"member": "H₂", "note": "The step is the N vacancy + H₂ → 2 H on its cations, in a cell of charge +1. The two paths differ in whether Ga107–Ga137 changes, so some of the functionals' spread may come from that.", "HSE06": -1.32, "HISS": -1.48, "r²SCAN": -1.34}], "agreement": {"margin": 0.05, "all methods": {"on_each_member's_sign": {"agree": 2, "disagree": 0}, "on_each_pair's_order": {"agree": 1, "disagree": 0}}, "HISS against HSE06": {"on_each_member's_sign": {"agree": 2, "disagree": 0}, "on_each_pair's_order": {"agree": 1, "disagree": 0}, "mean_difference": 0.0, "mean_absolute_difference_as_percent_of_the_mean_size": 15.1, "mean_absolute_difference_in_changes_between_members_as_percent_of_their_mean_size": 15.1}, "r²SCAN against HSE06": {"on_each_member's_sign": {"agree": 2, "disagree": 0}, "on_each_pair's_order": {"agree": 1, "disagree": 0}, "mean_difference": -0.005, "mean_absolute_difference_as_percent_of_the_mean_size": 1.4, "mean_absolute_difference_in_changes_between_members_as_percent_of_their_mean_size": 1.4}}}]}